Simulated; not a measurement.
{"property": "hyperfine couplings of a paramagnetic defect, as ESR and ENDOR would see them", "host": "β-Si₃N₄", "formula": "Si3N4", "defect": "Ge on a site of Si next to P on a site of Si", "symbol": "Ge_Si–P_Si", "charge": 0, "spin_S": "1/2", "method": "Every coupling is calculated by DFT, and not measured, in the plane-wave PAW program VASP 6.6.1 (a patched build), with the tensors as in Szász, Hornos, Marsman and Gali (Phys. Rev. B 88, 075202). Each is under its method's name: the screened hybrid HSE06; DD-PBE0, an unscreened hybrid with a share of 1/ε∞ = 0.248 of exact exchange (with ε∞ from r²SCAN in our DFT code); the meta-GGA r²SCAN; or the GGA PBEsol. With less exact exchange a trapped carrier tends to spread further. The cell has 168 sites, on r²SCAN's lattice from our DFT code, with the Γ point alone, a cutoff of 400 eV and the PAW files Ge_d_GW, N, P_GW and Si_GW. The starting structure and the spin came from an earlier search over sites, shapes and spins, in r²SCAN and HSE06 in our DFT code. HSE06 relaxed it at that spin, aiming at forces under 0.05 eV/Å. Each method was then made self-consistent at that one structure and spin, from HSE06's orbitals. The contact term includes VASP's perturbative term for the core's polarisation at N, which VASP finds with a GGA's potential in every method. It leaves out the frozen core's polarisation at Ge, P and Si. The calculation is scalar-relativistic, with no spin–orbit coupling, and so has no g shift and no orbital term. It has no vibrations either. Nuclear spins, moments and abundances are from EasySpin's table, after Stone (IAEA INDC(NDS)-0658 and 0650).", "lab_check": "For nuclei other than transition-metal guests' own, the method passed its check against 73 measured couplings of 45 centres: HSE06's median error in a coupling's size was 7%, with 65 within 30%. DD-PBE0's was 7%, r²SCAN's 10% and PBEsol's 19%. HSE06's median error in 16 measured quadrupole couplings' sizes was 8%, and 58 of 71 centres had the point group of their source's model. Signs weren't checked, and many of the measured values were read from abstracts or from others' tables. Another 8 measured centres have no finished calculation.", "known_error": "In tests in HSE06 on a few centres, the largest coupling of the atom with the most spin changed by up to 7% in a cell twice as large (5 centres, in SiC, AlN, Si₃N₄ and HfO₂), by up to 3% with a higher cutoff and finer grids (9 centres), and by under 1% when relaxed further (10). In the first two of those tests, weaker couplings changed by up to 11% and 6%. All of those were at the Γ point. For five more centres in smaller cells of InGaZnO₄, In₂O₃ and ZnO, three of them at a mean-value point, the higher cutoff and finer grids changed none by over 4%. In narrower gaps the spin reaches further, and the errors are larger: for Se⁺ in Si, in PBEsol, 512 sites on a mesh changed the nearest Si's coupling by about 20%, and a weaker one by over a factor of two. Each PAW file was tested on a few small radicals or free ions, against all-electron X2C in PySCF in the same functional, with the coupling's operator by our own code. Each isotope below has VASP's error in a for the worst test with s-like spin, and for the worst with pure p or d spin, whose a comes from polarisation alone, where there was such a test. Those errors are percentages of the all-electron HSE06 value, and a positive one lies on the side away from zero. With p or d spin, much of r²SCAN's and PBEsol's difference from HSE06 in a is this error in the core's treatment, so b and the atoms' spins compare the functionals more fairly. The field gradients weren't tested in that way. Quadrupole couplings of B, Zn, Ga, Ge and In may be somewhat off. Searching 61 defects again, with three times the random moves, found a lower state at 7 of their 183 stable charges (4%).", "definitions": "Couplings are for H = S·A·I, with the state's whole spin S, and include the sign of the isotope's magnetic moment. The isotropic part a is the contact term. The axial part b is half of the dipolar principal value of largest size, so an axial tensor has a + 2b along its axis and a − b across it. At g = 2, 28.0 MHz splits a line by 1 mT. Vzz is the electric field gradient's principal value of largest size, and η is |Vxx − Vyy|/|Vzz|. In the methods other than HSE06, b and Vzz are from the principal values whose axes lie nearest to HSE06's. An atom's spin is the net spin, in electrons, of all the space that is nearer to it than to any other atom, so a vacancy's is shared among its neighbours. The parts by angular momentum are those within its PAW sphere, which misses much of a diffuse orbital and can take in some of a neighbour's. Places are in Å from the defect's middle. They and the axes are in the Cartesian frame of the primitive cell below. A small v is a vacancy.", "notes": ["In the search this charge was never the lowest, at any Fermi level in the gap, so it would be seen only out of equilibrium, as after light or irradiation."], "structure_in_HSE06": {"in_words": "One P lies on a 4-fold site of Si, with 4 N at 1.57 to 1.67 Å. One Ge lies on a 4-fold site of Si, with 4 N at 1.86 to 2.02 Å. Those two atoms are 3.07 Å apart.", "atoms_as_element_x_y_z_spin": ["P -0.05 -0.09 -1.53 0.05", "Ge 0.05 0.09 1.53 0.37", "N -0.12 0.90 -0.31 0.15", "N -0.08 0.81 -2.93 0.02", "N -1.37 -1.11 -1.47 0.00", "N 1.29 -1.08 -1.46 0.00", "N 1.43 -1.15 1.49 0.03", "N -0.10 0.92 3.21 0.15", "N -1.42 -1.10 1.50 0.01"]}, "spin_on_all_atoms_by_element": {"HSE06": {"Ge": 0.37, "N": 0.46, "P": 0.05, "Si": 0.12}, "DD-PBE0": {"Ge": 0.37, "N": 0.46, "P": 0.05, "Si": 0.12}, "r²SCAN": {"Ge": 0.37, "N": 0.46, "P": 0.05, "Si": 0.11}, "PBEsol": {"Ge": 0.33, "N": 0.47, "P": 0.05, "Si": 0.15}}, "isotopes": {"⁷³Ge": {"I": "9/2", "γ/2π_MHz/T": -1.49, "Q_barn": -0.19, "natural_abundance_percent": 7.73, "tests_on_radicals": {"with s-like spin": {"all_electron_a_in_HSE06_MHz": -209, "VASP's_error_percent": {"HSE06": -3, "r²SCAN": -4, "PBEsol": 0}}, "with pure p spin": {"all_electron_a_in_HSE06_MHz": -60.2, "VASP's_error_percent": {"HSE06": -12, "r²SCAN": -18, "PBEsol": 1}}, "VASP's_error_in_b_in_HSE06_percent": -1}}, "³¹P": {"I": "1/2", "γ/2π_MHz/T": 17.251, "natural_abundance_percent": 100.0, "tests_on_radicals": {"with s-like spin": {"all_electron_a_in_HSE06_MHz": 1159, "VASP's_error_percent": {"HSE06": 2, "r²SCAN": -4, "PBEsol": 3}}, "with pure p spin": {"all_electron_a_in_HSE06_MHz": 131, "VASP's_error_percent": {"HSE06": 14, "r²SCAN": -21, "PBEsol": 31}}, "VASP's_error_in_b_in_HSE06_percent": -1}}, "¹⁴N": {"I": "1", "γ/2π_MHz/T": 3.078, "Q_barn": 0.02044, "natural_abundance_percent": 99.632, "tests_on_radicals": {"with s-like spin": {"all_electron_a_in_HSE06_MHz": 127, "VASP's_error_percent": {"HSE06": 2, "r²SCAN": 13, "PBEsol": 5}}, "with pure p spin": {"all_electron_a_in_HSE06_MHz": 26.2, "VASP's_error_percent": {"HSE06": 6, "r²SCAN": 67, "PBEsol": 22}}, "VASP's_error_in_b_in_HSE06_percent": 3}}, "²⁹Si": {"I": "1/2", "γ/2π_MHz/T": -8.465, "natural_abundance_percent": 4.6832, "tests_on_radicals": {"with s-like spin": {"all_electron_a_in_HSE06_MHz": -416, "VASP's_error_percent": {"HSE06": 1, "r²SCAN": -5, "PBEsol": 2}}, "with pure p spin": {"all_electron_a_in_HSE06_MHz": -145, "VASP's_error_percent": {"HSE06": 3, "r²SCAN": -15, "PBEsol": 8}}, "VASP's_error_in_b_in_HSE06_percent": -1}}}, "about_the_shells": "No symmetry was imposed on the runs. The approximate point group has those of the crystal's operations that keep the nearby atoms within 0.07 Å (0.2 Å in a flexible network, if its bonds match), and the main spins and their couplings within 15%, in HSE06 or on a mesh if one was run. Spins and tensors are averaged over it, since the supercell and its k-point often have less symmetry than the defect. Where they split like nuclei by more than that, the group found is too low. A shell is the nuclei of one element that lie about as far from the defect's middle and whose principal values match within about 5% of the largest, by symmetry or by chance. Its values are their mean, and its place, neighbours and axis are those of one of them. Only the defect's own atoms, those with the most spin and the most strongly coupled are given, and none that lies nearly as close to the defect's image in the next cell. The values are for one frozen structure, whose spin can be gathered on fewer atoms than ESR finds. A real centre that hops or tunnels between like distortions shows their average, and one on another of the host's sites may differ.", "approximate_point_group": "C1", "shells": [{"nucleus": "⁷³Ge", "count": 1, "role": "the defect's own and the one with the most spin in HSE06", "place_Å": "0.05 0.09 1.53", "neighbours": "4 N at 1.86 to 2.02 Å", "spin_on_each_atom": {"HSE06": 0.373, "DD-PBE0": 0.372, "r²SCAN": 0.37, "PBEsol": 0.334}, "spin_in_its_sphere_in_HSE06": {"s": 0.18, "p": 0.096, "d": 0.014}, "isotropic_a_MHz": {"HSE06": -678, "DD-PBE0": -679, "r²SCAN": -686, "PBEsol": -648}, "axial_b_MHz": {"HSE06": -11.9, "DD-PBE0": -11.9, "r²SCAN": -11.7, "PBEsol": -9.38}, "principal_values_in_HSE06_MHz": [-701, -667, -664], "axis_of_b_in_HSE06": "0.18 0.93 -0.32", "quadrupole_coupling_eQVzz/h_MHz": {"HSE06": 30.0, "DD-PBE0": 30.1, "r²SCAN": 28.7, "PBEsol": 22.8}, "η_in_HSE06": 0.54}, {"nucleus": "³¹P", "count": 1, "role": "the defect's own", "place_Å": "-0.05 -0.09 -1.53", "from_the_nearest_atom_with_the_most_spin_Å": 3.07, "neighbours": "4 N at 1.57 to 1.67 Å", "spin_on_each_atom": {"HSE06": 0.05, "DD-PBE0": 0.049, "r²SCAN": 0.053, "PBEsol": 0.053}, "spin_in_its_sphere_in_HSE06": {"s": 0.007, "p": 0.021, "d": 0.018}, "isotropic_a_MHz": {"HSE06": 160, "DD-PBE0": 159, "r²SCAN": 170, "PBEsol": 162}, "axial_b_MHz": {"HSE06": 18.1, "DD-PBE0": 18.0, "r²SCAN": 19.6, "PBEsol": 18.4}, "principal_values_in_HSE06_MHz": [196, 143, 141], "axis_of_b_in_HSE06": "-0.26 0.96 0.13"}, {"nucleus": "¹⁴N", "count": 1, "place_Å": "-0.12 0.90 -0.31", "from_the_nearest_atom_with_the_most_spin_Å": 2.02, "neighbours": "1 P at 1.57 Å, 1 Si at 1.72 Å and 1 Ge at 2.02 Å", "spin_on_each_atom": {"HSE06": 0.153, "DD-PBE0": 0.154, "r²SCAN": 0.153, "PBEsol": 0.145}, "spin_in_its_sphere_in_HSE06": {"s": 0.037, "p": 0.07}, "isotropic_a_MHz": {"HSE06": 118, "DD-PBE0": 119, "r²SCAN": 121, "PBEsol": 107}, "core's_part_of_a_in_HSE06_MHz": -3.04, "axial_b_MHz": {"HSE06": 5.24, "DD-PBE0": 5.29, "r²SCAN": 5.35, "PBEsol": 4.9}, "principal_values_in_HSE06_MHz": [129, 113, 113], "axis_of_b_in_HSE06": "0.27 -0.31 0.91", "quadrupole_coupling_eQVzz/h_MHz": {"HSE06": -2.42, "DD-PBE0": -2.43, "r²SCAN": -2.38, "PBEsol": -2.33}, "η_in_HSE06": 0.68}, {"nucleus": "¹⁴N", "count": 1, "place_Å": "-0.10 0.92 3.21", "from_the_nearest_atom_with_the_most_spin_Å": 1.88, "neighbours": "2 Si at 1.66 to 1.69 Å and 1 Ge at 1.88 Å", "spin_on_each_atom": {"HSE06": 0.148, "DD-PBE0": 0.148, "r²SCAN": 0.15, "PBEsol": 0.14}, "spin_in_its_sphere_in_HSE06": {"s": 0.025, "p": 0.083}, "isotropic_a_MHz": {"HSE06": 77.4, "DD-PBE0": 77.7, "r²SCAN": 80.9, "PBEsol": 70.0}, "core's_part_of_a_in_HSE06_MHz": -5.11, "axial_b_MHz": {"HSE06": 6.48, "DD-PBE0": 6.53, "r²SCAN": 6.71, "PBEsol": 6.04}, "principal_values_in_HSE06_MHz": [90.4, 71.1, 70.7], "axis_of_b_in_HSE06": "-0.26 0.20 0.94", "quadrupole_coupling_eQVzz/h_MHz": {"HSE06": -2.05, "DD-PBE0": -2.06, "r²SCAN": -1.98, "PBEsol": -1.98}, "η_in_HSE06": 0.32}, {"nucleus": "²⁹Si", "count": 1, "place_Å": "-0.03 -0.10 4.52", "from_the_nearest_atom_with_the_most_spin_Å": 2.99, "neighbours": "4 N at 1.66 to 1.74 Å", "spin_on_each_atom": {"HSE06": 0.027, "DD-PBE0": 0.027, "r²SCAN": 0.027, "PBEsol": 0.028}, "spin_in_its_sphere_in_HSE06": {"s": 0.004, "p": 0.009, "d": 0.007}, "isotropic_a_MHz": {"HSE06": -42.0, "DD-PBE0": -42.0, "r²SCAN": -42.7, "PBEsol": -42.8}, "axial_b_MHz": {"HSE06": -3.98, "DD-PBE0": -3.99, "r²SCAN": -4.09, "PBEsol": -3.86}, "principal_values_in_HSE06_MHz": [-50.0, -38.1, -37.9], "axis_of_b_in_HSE06": "-0.21 0.93 -0.30"}, {"nucleus": "²⁹Si", "count": 1, "place_Å": "-0.02 -0.13 -4.40", "from_the_nearest_atom_with_the_most_spin_Å": 5.93, "neighbours": "4 N at 1.72 to 1.74 Å", "spin_on_each_atom": {"HSE06": 0.01, "DD-PBE0": 0.009, "r²SCAN": 0.011, "PBEsol": 0.013}, "spin_in_its_sphere_in_HSE06": {"s": 0.003, "p": 0.004, "d": 0.001}, "isotropic_a_MHz": {"HSE06": -25.6, "DD-PBE0": -25.2, "r²SCAN": -29.7, "PBEsol": -34.9}, "axial_b_MHz": {"HSE06": -1.39, "DD-PBE0": -1.38, "r²SCAN": -1.56, "PBEsol": -1.67}, "principal_values_in_HSE06_MHz": [-28.4, -24.3, -24.2], "axis_of_b_in_HSE06": "0.00 0.83 0.55"}, {"nucleus": "²⁹Si", "count": 1, "place_Å": "-2.64 3.72 1.49", "from_the_nearest_atom_with_the_most_spin_Å": 4.52, "neighbours": "4 N at 1.74 Å", "spin_on_each_atom": {"HSE06": 0.005, "DD-PBE0": 0.005, "r²SCAN": 0.005, "PBEsol": 0.005}, "spin_in_its_sphere_in_HSE06": {"s": 0.002, "p": 0.002, "d": 0.001}, "isotropic_a_MHz": {"HSE06": -16.4, "DD-PBE0": -16.3, "r²SCAN": -16.3, "PBEsol": -19.1}, "axial_b_MHz": {"HSE06": -0.94, "DD-PBE0": -0.95, "r²SCAN": -0.91, "PBEsol": -0.86}, "principal_values_in_HSE06_MHz": [-18.3, -15.5, -15.5], "axis_of_b_in_HSE06": "0.98 -0.21 0.04"}, {"nucleus": "¹⁴N", "count": 1, "place_Å": "1.43 -1.15 1.49", "from_the_nearest_atom_with_the_most_spin_Å": 1.86, "neighbours": "2 Si at 1.70 to 1.71 Å and 1 Ge at 1.86 Å", "spin_on_each_atom": {"HSE06": 0.03, "DD-PBE0": 0.03, "r²SCAN": 0.031, "PBEsol": 0.032}, "spin_in_its_sphere_in_HSE06": {"s": 0.005, "p": 0.014}, "isotropic_a_MHz": {"HSE06": 15.3, "DD-PBE0": 15.4, "r²SCAN": 16.8, "PBEsol": 15.2}, "core's_part_of_a_in_HSE06_MHz": -0.84, "axial_b_MHz": {"HSE06": 1.38, "DD-PBE0": 1.39, "r²SCAN": 1.44, "PBEsol": 1.37}, "principal_values_in_HSE06_MHz": [18.1, 14.0, 13.8], "axis_of_b_in_HSE06": "-0.64 0.75 -0.14", "quadrupole_coupling_eQVzz/h_MHz": {"HSE06": -2.49, "DD-PBE0": -2.49, "r²SCAN": -2.45, "PBEsol": -2.34}, "η_in_HSE06": 0.43}], "agreement_between_methods": {"about": "Each is against HSE06. The overlap is 1 − Σ|s − s′|/Σ(|s| + |s′|) over all atoms, and is 1 where their spins are the same. The counts and the mean are over the shells above that have a principal value of 5 MHz or more in HSE06, and the mean is of the changes' sizes, in the principal value whose axis lies nearest to that of HSE06's largest. DD-PBE0 has nearly HSE06's share of exact exchange in this host, so their agreement is little test.", "DD-PBE0": {"overlap_of_the_atoms'_spins": 1.0, "shells_with_the_same_sign_of_a": "8 of 8", "same_strongest_shell": true, "mean_change_in_the_largest_principal_value_percent": 1}, "r²SCAN": {"overlap_of_the_atoms'_spins": 0.98, "shells_with_the_same_sign_of_a": "8 of 8", "same_strongest_shell": true, "mean_change_in_the_largest_principal_value_percent": 5}, "PBEsol": {"overlap_of_the_atoms'_spins": 0.94, "shells_with_the_same_sign_of_a": "8 of 8", "same_strongest_shell": true, "mean_change_in_the_largest_principal_value_percent": 9}}, "host_crystal": {"space_group": "P6_3/m", "primitive_cell_Å": ["0.0000 0.0000 -2.9061", "3.8027 -6.5865 0.0000", "-7.6055 0.0000 0.0000"], "supercell_matrix": [[0, 2, 1], [0, 1, -1], [-4, -1, 0]], "nearest_image_Å": 13.2}, "run_times": ["a rough start in PBEsol or PBEsol+U, an HSE06 relaxation, and the couplings in HSE06 and then in the three other methods, in VASP (168 atoms): 4,088 s on 16 vCPUs (Intel Xeon)."]}